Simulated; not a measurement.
{"formula": "LaIr4In", "space_group": "F-43m", "property": "Bader charges", "method": {"name": "r²SCAN, with Bader's analysis of the density", "program": "our DFT code", "known_error": "In our tests on over 100 crystals, our DFT code's and VASP's mean charges of an element differed by 0.01 e in the median, and by about 0.3 e at most, in perchlorates, where our DFT code's match a calculation with all the electrons."}, "notes": ["A Bader charge is not an oxidation state: in a salt it's usually smaller, and in an alloy it also counts how the atoms share the space.", "Our own script averages the atoms' charges, and gives any maximum of the density on a bond between two like atoms of a non-metal or metalloid to those atoms.", "Electrons between the atoms, as in an electride, count as an atom's unless the density has a maximum there.", "The values leave out spin–orbit coupling."], "structure": {"cell": {"a": 7.584}, "sites": [["La", "4a", 0, 0, 0], ["Ir", "16e", 0.6242, 0.6242, 0.6242], ["In", "4c", 0.25, 0.25, 0.25]], "relaxed_in": "r²SCAN", "starting_structure": "a calculated one from the Alexandria database"}, "values": {"mean_charges_e": {"La": 1.51, "Ir": -0.58, "In": 0.81}, "mean_basin_volumes_Å3": {"La": 18.1, "Ir": 18.6, "In": 16.7}}, "ground_state": {"method": "r²SCAN", "program": "our DFT code", "energy_above_hull_meV_per_atom": 109, "magnetic_order": "none"}, "run_times": {"this_property": ["Our DFT code, r²SCAN single point with Bader charges (6 atoms, 9×9×9 k-mesh): 19 s on 4 vCPUs (Intel Xeon)."]}}